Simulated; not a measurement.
{"film": "amorphous In–Ga–Zn oxide (In:Ga:Zn = 5:1:3)", "defect": "one added H", "series": "Added H atoms in amorphous In–Ga–Zn oxide (In:Ga:Zn = 5:1:3), from site to site", "method": "Plane-wave PAW DFT in our DFT code, at the one k-point (¼, ¼, ¼) and at the film's own fixed lattice. r²SCAN found the structures, with the middle of a smooth cutoff at 330 eV in the searches and then at 540 eV. HSE06, DD-PBE0 and HISS are single points at those structures, at 510 eV. DD-PBE0 has 1/ε∞ = 0.255 of exact exchange, by the film's calculated ε∞, and HISS is a double range-separated hybrid. An even number of electrons was relaxed without spin, and then tested for a lower magnetic state in r²SCAN, but in the hybrids only at saddles with a narrow gap. \"HSE06, relaxed\" is no single point, but has each structure converged again in HSE06. At each charge DFT relaxed starting structures about the site, and for a full shell that stayed there a learned potential proposed more. The lowest form at the site was taken, which needn't be the lowest in the cell. Where hops were searched, it then settled, step by step, into any lower minimum that it reaches with its electrons kept, either over less than 0.2 eV or, if that minimum is no hop away, by a way no higher than its lowest hop. Values are for the settled form unless they say otherwise. H was searched throughout one sphere, of radius 3.5 Å about an O, so its forms lie at different places. At +1 it's a hydroxyl. At −1 it was searched as H⁻ on metal, and separately as a hydroxyl beside two electrons that metals trap within 4.2 Å of the H, and a level takes the lower of those in each method unless it says otherwise. That second search mostly began by drawing two metals together as the O between them made way. It had no learned potential, hops or settling, so how fast its form arises is unknown, and charge 0 wasn't started from it. A hop moves an O or H by over 1.5 Å to another site, or changes what an H is bonded to. It keeps any trapped electrons at every minimum and saddle on its way, and in r²SCAN has a barrier back of at least 0.15 eV. Its barrier is r²SCAN's highest saddle over the start, with no zero-point energy or correction for images. Where it has several, those within 0.1 eV of that one were tested too, and some lower ones, as where its prefactor is large. Its rate adds the waiting time over any of them that lengthens the wait by a quarter or more in some method. An untested one may still be the slowest. A rate is along that one way, and counts no time in any minimum but the start. A hop's end may fall further. A single hop may be undone, so these aren't the activation energies of diffusion. Climbing-image nudged elastic bands (NEBs) ran towards the likeliest neighbouring minima. A saddle was sought at each hump, and any that converged was relaxed down both sides, until saddles, or NEBs with no hump, joined the two ends, or a few rounds had run. The lowest hops found are given, with each sort of end in turn. Rates are from harmonic transition-state theory with quantum modes and no thermal expansion, times Skodje and Truhlar's tunnelling factor for a parabolic barrier. A prefactor is one saddle's rate divided by exp(−barrier/kT), so it includes the zero-point energy, which the barrier leaves out. Every method's rate has r²SCAN's prefactor, in which any other mode within 15 cm⁻¹ of zero counts as 15. The modes are the whole cell's, at the lower cutoff. Structures and charges are r²SCAN's. In, Ga and Zn count as bonded to O within 2.65, 2.35 and 2.5 Å, and to H within 2.45, 2.2 and 2.25. A bond to O is broken or made if it passes that by 0.15 Å on both sides. Coordinates are in Å from the O, the vacant site, the H or the middle of two H.", "film's_making": "The film is modelled by 6 cubic, periodic and stoichiometric cells of 168 atoms, with no surface and no hydrogen of their own. A learned potential cooled each from a melt, at 10 K/ps from 1,900 to 700 K, at no pressure. 2 more of this film's cells were dropped for beginning to crystallise. r²SCAN relaxed the cells to zero pressure, though a cube keeps a shear stress of about 1 GPa, and aged them: it put a vacancy (neutral, and +2) or a proton at each O, or a hydride beside each metal atom, relaxed, undid that and relaxed again, and kept any form that was over 0.04 eV lower with no O–O or metal–metal bond. A wider search can still find lower ones. A sputtered or ALD film isn't made so, and its structure may differ.", "known_errors": "At 34 sites r²SCAN's search was repeated with twice the effort and another seed. Of their 50 lowest barriers, 37 stayed within 0.05 eV. The rest moved by a median of 24%, and three several-fold, mostly as the defect began in another form. At the full cutoff and with opposite finite differences, 12 hops' r²SCAN prefactors moved by 0.08 of a decade (root mean square; 20%), but the harmonic approximation itself wasn't tested. Converged again in cells eight times as large, in r²SCAN at the lower cutoff, 61 barriers moved by 0.10 eV (root mean square; 12% of their mean), and most where the defect rearranges the film widely. Nine more had saddles whose filled level lay over r²SCAN's conduction edge or within 0.3 eV of it, and at least four of those ionised. Even with their electrons kept at the defect, the nine fell by 25% on average (17% in HSE06 at those structures), and two by over 75%. At the same structures, 31 r²SCAN barriers differed in VASP by 0.05 eV (root mean square; 6%). Against the RPA at the same structures, 36 barriers of defects with H were on average 12% lower in r²SCAN, and 7 to 8% in HSE06 and DD-PBE0, while HISS's scattered by 12%. For 24 of bare vacancies, the root mean square difference was 5% in HSE06 and DD-PBE0, 10% in r²SCAN and 14% in HISS. ", "lab_check": "We found no measurement of single hops in a film, or of H⁻'s, so only H⁺'s long-range diffusion was tested. For H⁺ in crystalline In₂O₃, HSE06's diffusivity at 450 °C was 6 times the measured one, within our bar of 30 times, but its activation energy was 44% (0.21 eV) too high, which misses our bar of 25%. In amorphous InGaZnO₄, HSE06's diffusivity (a geometric mean of eight cells) was off from four measured ones by a factor of 12 (from the logarithms' root mean square), within the bar of 30, being about 12 times too low at 100 °C and 19 times too high at 400. Its activation energy was 54% (0.44 eV) over the slope through those four, which misses the bar of 25%, and the other methods' were 46 to 68% over. The search was widened after the first comparison, in which HSE06 had a factor of 14 and 61%. The four are from one study, by way of a later paper's figure, of films rich in H whose ratio we took to be 1:1:1, and don't lie on one line: deuterium's slope up to 200 °C is 0.89 eV, and H's from 300 °C is 1.29. In crystalline ZnO, where we set no bar as measured slopes disagree, HSE06's diffusivity at 300 °C was about 85 times two measured ones, which traps may lower. Models of films' anneals and transistors' drift that were built on like calculations have missed their tests against measurements.", "cell": {"atoms": "In40 Ga8 Zn24 O96", "side_Å": 13.02, "film's_density_g/cm³": 6.31}, "site": "cell 4, site 115, an O that was chosen at random, apart from its cell's others", "charges": [{"charge": "+1", "start": {"hydrogen_is": "a hydroxyl", "hydrogen": [{"nearest_O_Å": 0.997, "next_O_Å": 1.74, "between_those_O_Å": 2.73, "nearest_O's_metals": "Zn at 1.96 Å (4 O), In at 2.20 Å (6 O), In at 2.63 Å (6 O)", "Bader_charge_e": 0.62}]}, "search": "18 relaxations at neighbouring places, 19 NEBs and 24 saddles", "hops": [{"hop": "the proton moves to another O", "saddles_on_the_way": 2, "H_moves_Å": [1.68], "film's_change": {"furthest_move": "O by 0.68 Å", "move_over_0.5_Å": "1 O", "bonds_broken": "2 In–O", "bonds_made": "1 In–O and 1 Zn–O"}, "saddle": {"its_unstable_mode_moves_most": "H", "hydrogen": [{"nearest_O_Å": 1.244, "next_O_Å": 1.25, "between_those_O_Å": 2.46, "nearest_O's_metals": "In at 2.07 Å (5 O), In at 2.29 Å (5 O), In at 2.30 Å (6 O)", "Bader_charge_e": 0.61}], "atoms_within_3.5_Å_of_the_moving_H_xyz": "H 0.00 0.00 0.00; O 0.45 -0.85 0.78; O -0.71 0.89 -0.50; In -0.64 0.27 2.13; O 0.13 -1.75 -1.77; In -0.40 0.25 -2.55; O 1.90 0.32 -2.01; Zn -2.65 0.92 0.05; Zn 2.23 1.79 -0.81; In 0.16 -2.98 -0.04; O -2.73 -0.14 1.67; O 2.27 2.26 1.08; O -0.80 2.31 2.35; In 1.90 -1.65 2.38; O 1.42 0.34 3.16", "imaginary_wavenumber_cm⁻¹": 1179}, "end": {"hydrogen_is": "a hydroxyl", "hydrogen": [{"nearest_O_Å": 0.991, "next_O_Å": 1.82, "between_those_O_Å": 2.77, "nearest_O's_metals": "Zn at 2.05 Å (4 O), In at 2.21 Å (6 O), In at 2.45 Å (6 O)", "Bader_charge_e": 0.61}]}, "end_over_the_start_eV": {"r²SCAN": 0.72, "HSE06": 0.71, "DD-PBE0": 0.71, "HISS": 0.7, "HSE06, relaxed": 0.71}, "barrier_eV": {"r²SCAN": 0.97, "HSE06": 1.0, "DD-PBE0": 1.0, "HISS": 1.07, "HSE06, relaxed": 1.0}, "barrier's_range_across_methods": {"eV": 0.1, "percent_of_their_mean": 10}, "zero-point_change_eV": -0.15, "rates": {"100 °C": {"prefactor_THz": 4900.0, "log10_of_the_rate_per_second": {"r²SCAN": 2.6, "HSE06": 2.2, "DD-PBE0": 2.1, "HISS": 1.2, "HSE06, relaxed": 2.2}, "range_in_decades": 1.4, "H's_rate_over_D's": 4.8}, "250 °C": {"prefactor_THz": 1200.0, "log10_of_the_rate_per_second": {"r²SCAN": 5.7, "HSE06": 5.5, "DD-PBE0": 5.4, "HISS": 4.7, "HSE06, relaxed": 5.4}, "range_in_decades": 1.0, "H's_rate_over_D's": 3.0}, "400 °C": {"prefactor_THz": 590.0, "log10_of_the_rate_per_second": {"r²SCAN": 7.5, "HSE06": 7.3, "DD-PBE0": 7.3, "HISS": 6.7, "HSE06, relaxed": 7.3}, "range_in_decades": 0.8, "H's_rate_over_D's": 2.4}}}, {"hop": "the proton moves to another O", "saddles_on_the_way": 3, "H_moves_Å": [3.69], "film's_change": {"furthest_move": "Zn by 0.77 Å", "move_over_0.5_Å": "1 Zn and 1 O", "bonds_broken": "1 Zn–O", "bonds_made": "1 Zn–O"}, "saddle": {"its_unstable_mode_moves_most": "H", "hydrogen": [{"nearest_O_Å": 1.172, "next_O_Å": 1.31, "between_those_O_Å": 2.45, "nearest_O's_metals": "Zn at 1.95 Å (4 O), Zn at 2.01 Å (4 O), In at 2.31 Å (6 O)", "Bader_charge_e": 0.61}], "atoms_within_3.5_Å_of_the_moving_H_xyz": "H 0.00 0.00 0.00; O -0.75 -0.82 -0.39; O 0.65 1.13 0.12; Zn 0.50 -0.47 -1.93; Zn -2.11 0.24 0.52; O -1.33 0.89 2.21; Zn 0.28 2.20 1.81; Ga 2.01 2.04 -0.74; O -2.35 1.96 -0.62; O 2.29 -1.19 -1.90; O 2.49 -1.72 1.07; O -0.38 0.80 -3.13; In -1.22 -2.92 -1.21; Ga 2.34 -2.51 -0.58", "imaginary_wavenumber_cm⁻¹": 934}, "end": {"hydrogen_is": "a hydroxyl", "hydrogen": [{"nearest_O_Å": 0.98, "next_O_Å": 2.04, "between_those_O_Å": 2.99, "nearest_O's_metals": "Ga at 1.90 Å (4 O), Zn at 2.08 Å (5 O)", "Bader_charge_e": 0.6}]}, "end_over_the_start_eV": {"r²SCAN": 0.25, "HSE06": 0.26, "DD-PBE0": 0.27, "HISS": 0.35, "HSE06, relaxed": 0.26}, "barrier_eV": {"r²SCAN": 1.07, "HSE06": 1.13, "DD-PBE0": 1.14, "HISS": 1.32, "HSE06, relaxed": 1.13}, "barrier's_range_across_methods": {"eV": 0.25, "percent_of_their_mean": 21}, "zero-point_change_eV": -0.18, "rates": {"100 °C": {"prefactor_THz": 4500.0, "log10_of_the_rate_per_second": {"r²SCAN": 1.2, "HSE06": 0.4, "DD-PBE0": 0.3, "HISS": -2.1, "HSE06, relaxed": 0.4}, "range_in_decades": 3.4, "H's_rate_over_D's": 5.0}, "250 °C": {"prefactor_THz": 970.0, "log10_of_the_rate_per_second": {"r²SCAN": 4.7, "HSE06": 4.1, "DD-PBE0": 4.0, "HISS": 2.3, "HSE06, relaxed": 4.1}, "range_in_decades": 2.4, "H's_rate_over_D's": 3.0}, "400 °C": {"prefactor_THz": 470.0, "log10_of_the_rate_per_second": {"r²SCAN": 6.7, "HSE06": 6.2, "DD-PBE0": 6.1, "HISS": 4.8, "HSE06, relaxed": 6.2}, "range_in_decades": 1.9, "H's_rate_over_D's": 2.3}}}, {"hop": "the proton moves to another O", "saddles_on_the_way": 2, "H_moves_Å": [2.91], "film's_change": {"furthest_move": "O by 0.66 Å", "move_over_0.5_Å": "2 O and 1 Zn", "bonds_broken": "2 Zn–O", "bonds_made": "2 Zn–O"}, "saddle": {"its_unstable_mode_moves_most": "H", "hydrogen": [{"nearest_O_Å": 1.152, "next_O_Å": 1.35, "between_those_O_Å": 2.41, "nearest_O's_metals": "Ga at 1.85 Å (4 O), In at 2.11 Å (6 O), In at 2.42 Å (6 O)", "Bader_charge_e": 0.61}], "atoms_within_3.5_Å_of_the_moving_H_xyz": "H 0.00 0.00 0.00; O 0.59 -0.91 -0.38; O -0.89 0.98 -0.25; In -1.61 -0.69 -1.33; Ga 2.28 -0.16 -0.48; Zn 0.33 1.88 -1.61; O 2.36 0.62 1.18; O -1.60 -2.40 0.14; O -0.51 0.22 -2.93; In 0.47 -2.95 0.15; O 2.11 1.03 -1.88; Zn -1.33 2.75 0.42; O 0.08 0.43 3.22; O 0.44 3.38 -0.28", "imaginary_wavenumber_cm⁻¹": 850}, "end": {"hydrogen_is": "a hydroxyl", "hydrogen": [{"nearest_O_Å": 0.976, "next_O_Å": 2.38, "between_those_O_Å": 2.75, "nearest_O's_metals": "Ga at 1.90 Å (4 O), In at 2.16 Å (6 O), In at 2.44 Å (6 O)", "Bader_charge_e": 0.61}]}, "end_over_the_start_eV": {"r²SCAN": 0.98, "HSE06": 1.0, "DD-PBE0": 1.01, "HISS": 1.11, "HSE06, relaxed": 1.0}, "barrier_eV": {"r²SCAN": 1.23, "HSE06": 1.25, "DD-PBE0": 1.27, "HISS": 1.4, "HSE06, relaxed": 1.25}, "barrier's_range_across_methods": {"eV": 0.17, "percent_of_their_mean": 13}, "zero-point_change_eV": -0.14, "rates": {"100 °C": {"prefactor_THz": 940.0, "log10_of_the_rate_per_second": {"r²SCAN": -1.7, "HSE06": -1.9, "DD-PBE0": -2.1, "HISS": -3.9, "HSE06, relaxed": -1.9}, "range_in_decades": 2.2, "H's_rate_over_D's": 4.0}, "250 °C": {"prefactor_THz": 290.0, "log10_of_the_rate_per_second": {"r²SCAN": 2.6, "HSE06": 2.4, "DD-PBE0": 2.3, "HISS": 1.0, "HSE06, relaxed": 2.4}, "range_in_decades": 1.6, "H's_rate_over_D's": 2.7}, "400 °C": {"prefactor_THz": 160.0, "log10_of_the_rate_per_second": {"r²SCAN": 5.0, "HSE06": 4.8, "DD-PBE0": 4.7, "HISS": 3.7, "HSE06, relaxed": 4.8}, "range_in_decades": 1.2, "H's_rate_over_D's": 2.2}}}]}, {"charge": "−1", "start": {"hydrogen_is": "H on metal", "hydrogen": [{"nearest_O_Å": 2.379, "its_metals": "Zn at 1.66 Å (4 O), Ga at 1.70 Å (4 O)", "Bader_charge_e": -0.44}]}, "search": "22 relaxations at neighbouring places, 21 NEBs and 27 saddles", "ionising": "It can give electrons to the conduction band, as it becomes a hydroxyl. In r²SCAN the lowest such way found has its top 1.01 eV over the start. That is only an upper bound, and has no rate, since the band lies well over its true edge at this k-point.", "hops": [{"hop": "H moves among the metals", "saddles_on_the_way": 1, "H_moves_Å": [3.58], "film's_change": {"furthest_move": "In by 0.80 Å", "move_over_0.5_Å": "1 In and 1 O", "bonds_broken": "1 In–O and 1 Zn–O", "bonds_made": "1 Zn–O"}, "saddle": {"its_unstable_mode_moves_most": "H", "hydrogen": [{"nearest_O_Å": 2.194, "its_metals": "Zn at 1.64 Å (4 O), In at 2.25 Å (5 O)", "Bader_charge_e": -0.44}], "atoms_within_3.5_Å_of_the_moving_H_xyz": "H 0.00 0.00 0.00; Zn -1.31 -0.88 0.45; O 0.33 2.15 -0.30; In 1.50 -1.29 -1.08; O 0.31 -2.24 0.35; Ga 0.08 1.82 1.58; O -2.38 0.47 -0.81; Ga -1.32 1.94 -1.18; O 2.94 -0.05 -0.48; O 1.58 1.00 2.33; In 2.28 1.85 -1.10; O -1.57 1.38 2.40; O 1.80 0.47 -2.83; O -2.26 -2.51 -0.75; O -2.71 -1.36 1.67", "imaginary_wavenumber_cm⁻¹": 355}, "end": {"hydrogen_is": "H on metal", "hydrogen": [{"nearest_O_Å": 2.39, "its_metals": "In at 1.78 Å (4 O)", "Bader_charge_e": -0.42}]}, "end_over_the_start_eV": {"r²SCAN": 0.2, "HSE06": 0.15, "DD-PBE0": 0.15, "HISS": 0.15, "HSE06, relaxed": 0.15}, "barrier_eV": {"r²SCAN": 0.82, "HSE06": 0.77, "DD-PBE0": 0.77, "HISS": 0.82, "HSE06, relaxed": 0.77}, "barrier's_range_across_methods": {"eV": 0.05, "percent_of_their_mean": 6}, "zero-point_change_eV": -0.05, "rates": {"100 °C": {"prefactor_THz": 65.0, "log10_of_the_rate_per_second": {"r²SCAN": 2.7, "HSE06": 3.4, "DD-PBE0": 3.4, "HISS": 2.8, "HSE06, relaxed": 3.4}, "range_in_decades": 0.7, "H's_rate_over_D's": 1.7}, "250 °C": {"prefactor_THz": 51.0, "log10_of_the_rate_per_second": {"r²SCAN": 5.8, "HSE06": 6.3, "DD-PBE0": 6.2, "HISS": 5.8, "HSE06, relaxed": 6.3}, "range_in_decades": 0.5, "H's_rate_over_D's": 1.5}, "400 °C": {"prefactor_THz": 45.0, "log10_of_the_rate_per_second": {"r²SCAN": 7.5, "HSE06": 7.9, "DD-PBE0": 7.9, "HISS": 7.5, "HSE06, relaxed": 7.9}, "range_in_decades": 0.4, "H's_rate_over_D's": 1.4}}}, {"hop": "H moves among the metals", "saddles_on_the_way": 2, "H_moves_Å": [4.43], "film's_change": {"furthest_move": "O by 1.46 Å", "move_over_0.5_Å": "3 O", "bonds_broken": "2 Zn–O", "bonds_made": "1 In–O and 3 Zn–O"}, "saddle": {"its_unstable_mode_moves_most": "H", "hydrogen": [{"nearest_O_Å": 2.373, "its_metals": "In at 1.86 Å (5 O), Zn at 2.11 Å (5 O)", "Bader_charge_e": -0.4}], "atoms_within_3.5_Å_of_the_moving_H_xyz": "H 0.00 0.00 0.00; In -1.11 -1.04 -1.07; Zn 0.57 1.22 -1.62; O -1.84 1.13 -0.99; O 0.94 -2.04 -0.82; Zn -1.15 2.30 0.36; Ga 2.38 -0.97 -0.47; O 0.74 2.60 -0.26; O 2.59 -0.15 1.17; O -0.15 -0.31 -2.88; O 2.39 0.30 -1.83; O 0.40 -0.17 3.26; O -2.60 -0.62 2.15; O -3.21 -1.24 -0.45", "imaginary_wavenumber_cm⁻¹": 167}, "end": {"hydrogen_is": "H on metal", "hydrogen": [{"nearest_O_Å": 2.422, "its_metals": "In at 1.82 Å (5 O), In at 2.44 Å (6 O)", "Bader_charge_e": -0.39}]}, "end_over_the_start_eV": {"r²SCAN": 0.65, "HSE06": 0.64, "DD-PBE0": 0.64, "HISS": 0.71, "HSE06, relaxed": 0.62}, "barrier_eV": {"r²SCAN": 0.93, "HSE06": 0.92, "DD-PBE0": 0.92, "HISS": 0.99, "HSE06, relaxed": 0.91}, "barrier's_range_across_methods": {"eV": 0.08, "percent_of_their_mean": 8}, "zero-point_change_eV": -0.07, "rates": {"100 °C": {"prefactor_THz": 330.0, "log10_of_the_rate_per_second": {"HSE06": 2.1, "DD-PBE0": 2.1, "HISS": 1.1, "HSE06, relaxed": 2.2}, "range_in_decades": 1.0, "H's_rate_over_D's": 1.6}, "250 °C": {"prefactor_THz": 240.0, "log10_of_the_rate_per_second": {"HSE06": 5.5, "DD-PBE0": 5.5, "HISS": 4.8, "HSE06, relaxed": 5.6}, "range_in_decades": 0.7, "H's_rate_over_D's": 1.4}, "400 °C": {"prefactor_THz": 200.0, "log10_of_the_rate_per_second": {"HSE06": 7.4, "DD-PBE0": 7.4, "HISS": 6.9, "HSE06, relaxed": 7.5}, "range_in_decades": 0.6, "H's_rate_over_D's": 1.3}}, "notes": ["At the saddle, in r²SCAN, the highest filled level lies over the conduction edge or within 0.3 eV of it, so in a larger cell the band may take its electrons."]}]}], "note_on_the_runs": "A run of rough relaxations has up to four, with the time of all and the steps of the longest.", "run_times": ["rough r²SCAN relaxations of a search, in our DFT code, 11 runs (169 atoms): 104 to 409 s each on 8 vCPUs (AMD EPYC, Intel Xeon).", "rough r²SCAN bands, with their saddles and descents, in our DFT code, 40 runs (169 atoms): 71 to 1,696 s each on 8 vCPUs (AMD EPYC, Intel Xeon).", "r²SCAN saddle search and single point, in our DFT code, 6 runs (169 atoms): 210 to 570 s each on 8 vCPUs (AMD EPYC, Intel Xeon).", "single points in HSE06, DD-PBE0, HISS, with the search for lower states, in our DFT code, 10 runs (169 atoms): 37 to 93 s each on one H200.", "HSE06 saddle search and single point, in our DFT code, 5 runs (169 atoms): 26 to 35 s each on one H200.", "r²SCAN relaxation and single point, in our DFT code, 5 runs (169 atoms): 179 to 334 s each on 8 vCPUs (AMD EPYC, Intel Xeon).", "HSE06 relaxation and single point, in our DFT code, 5 runs (169 atoms): 20 to 22 s each on one H200.", "the whole cell's rough r²SCAN force constants, by finite differences, in our DFT code, 5 runs (169 atoms): 175 to 187 s each on one H200.", "the whole cell's rough r²SCAN force constants, by finite differences, in our DFT code, 2 runs (169 atoms): 199 to 208 s each on one H100."]}